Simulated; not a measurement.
{"formula": "Sc2TiNi9", "space_group": "P4/mmm", "property": "orbital make-up of the electronic states", "method": {"name": "r²SCAN, with Löwdin's projections of the states", "program": "our DFT code", "known_error": "In our tests on 61 crystals, our DFT code and VASP agreed within 0.05 eV on a centre and 1 point on a share nine times in ten, but another choice of orbitals often changes a share by 10 to 60% of itself, and typically moves a centre by 0.1 eV, or by 0.3 for an early metal's d and 0.7 for a metal's p."}, "notes": ["Our DFT code projects the states on free atoms' orbitals, made orthogonal by Löwdin's method, and our own script averages over energy, so counts and shares are approximate.", "A shell's centre is the mean energy of the middle 80% of its filled states, over all its element's atoms, and its marks are the means around their 10% and 90% points. Its count includes its share of the bonds, so a formally empty shell has one too.", "Energies are from the Fermi level, and states are counted down to −12 eV, or −17 for Sc 3d and Ti 3d. A shell may have gaps between its marks, so its centre is a mean and needn't be a level. Weight in a distant band can pull a mark far out, and the centre too.", "Densities of states are of both spins, and are converged to about 5%, except beside narrow peaks and in dips. Those at the Fermi level are averaged over about 0.1 eV, so beside a steep edge they take in its tail.", "The rest of the states lies in shells that aren't named, such as most elements' outer s, or in no orbital, as between the atoms. Most metals' empty p shells aren't projected on, so their neighbours' counts and shares take in part of that weight.", "The d shell of Sc is wide enough to take in part of the neighbours' states, so its weight in the filled states and at the Fermi level can be too high."], "caution": "The crystal's structure or ground state is in some doubt; see the notes after the results.", "values": {"filled_shells": {"Sc 3d": {"electrons_per_atom": 2.1, "centre_eV": -2.53, "lower_mark_eV": -4.3, "upper_mark_eV": -0.7}, "Ti 3d": {"electrons_per_atom": 3.0, "centre_eV": -2.67, "lower_mark_eV": -4.4, "upper_mark_eV": -0.7}, "Ni 3d": {"electrons_per_atom": 8.9, "centre_eV": -1.9, "lower_mark_eV": -3.4, "upper_mark_eV": -0.7}}, "states_at_the_fermi_level_per_eV_per_atom": 0.68, "mean_states_per_eV_per_atom_in_ranges_from_the_fermi_level": {"−1.5 to 0 eV": 1.92, "−0.3 to 0 eV": 0.76, "0 to 0.3 eV": 0.39, "0 to 1.5 eV": 0.51}, "shares_at_the_fermi_level_percent": {"Ni 3d": 87, "Sc 3d": 3, "Ti 3d": 2, "the rest": 8}, "states_at_the_fermi_level_per_eV_per_atom_of_its_element": {"Sc 3d": 0.12, "Ti 3d": 0.19, "Ni 3d": 0.79}}, "structure": {"cell": {"a": 3.64, "c": 10.89}, "sites": [["Sc", "2g", 0, 0, 0.3312], ["Ti", "1a", 0, 0, 0], ["Ni", "1c", 0.5, 0.5, 0], ["Ni", "2e", 0, 0.5, 0.5], ["Ni", "2h", 0.5, 0.5, 0.329], ["Ni", "4i", 0, 0.5, 0.1581]], "relaxed_in": "r²SCAN", "starting_structure": "a calculated one from the Alexandria database"}, "ground_state": {"method": "r²SCAN", "program": "our DFT code", "energy_above_hull_meV_per_atom": 24, "magnetic_order": "ferromagnetic", "kind_of_order_is_decided_in_this_method": false}, "notes_on_the_results": {"notes": ["Within 1.5 eV of the Fermi level the density of states, per eV and atom and averaged over about 0.1 eV, is highest (3.11) at the lower end of that range. Within 1.5 eV of the Fermi level it is lowest (0.047) at +0.60 eV.", "The remaining notes are on the crystal's structure and ground state.", "The magnetic order is undecided, since the lowest states are too close to rank with confidence. DFT often gives a metal weak moments that the real one lacks, so this one's may not be real."]}, "run_times": {"this_property": ["Our DFT code, r²SCAN single point with density of states (12 atoms, 400 k-points, 1,944-point k-mesh for the density of states, spin-polarised): 46 s on 16 vCPUs (AMD EPYC)."]}}